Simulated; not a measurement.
{"formula": "La3Pd20Ge6", "space_group": "Fm-3m", "property": "plasma frequency and Fermi velocity", "method": {"name": "r²SCAN", "program": "The DFT code and BoltzTraP2 26.3.1", "known_error": "In our tests on 28 metals, its plasma frequencies missed the measured ones by 13% in the median and were mostly too high, most of all in the magnets Fe and FeSn, at 1.7 and 2.6 times the measured."}, "notes": ["BoltzTraP2 interpolated the bands from 2024 irreducible k-points. The sums over the Fermi surface are at 300 K, without spin–orbit coupling. The plasma frequency is Drude's, unscreened. All electrons are taken to have one mean free path λ, which isn't calculated. Correlations that make electrons heavier are left out."], "values": {"plasma_frequency_eV": 3.04, "rms_fermi_velocity_1e5_m_per_s": 4.05, "resistivity_times_mean_free_path_1e-16_ohm_m2": 23.1}, "structure": {"cell": {"a": 12.541}, "sites": [["La", "4a", 0, 0, 0], ["La", "8c", 0.25, 0.25, 0.25], ["Pd", "32f", 0.3841, 0.3841, 0.3841], ["Pd", "48h", 0, 0.1747, 0.1747], ["Ge", "24e", 0.2675, 0, 0]], "relaxed_in": "r²SCAN", "starting_structure": "a calculated one from the Alexandria database"}, "ground_state": {"method": "r²SCAN", "program": "dft", "energy_above_hull_meV_per_atom": 0, "magnetic_order": "none"}, "notes_on_the_results": {"notes": ["On their own k-mesh, these sums have 0.37 states per eV and atom at the Fermi level."]}, "run_times": {"this_property": ["r²SCAN single point with band energies, 18 runs (29 atoms, 5×5×5 k-mesh): from 21 s (bands at 16 k-points) to 5.6 min (bands at 320 k-points) on 16 vCPUs (Intel Xeon), summing to 54 min.", "BoltzTraP2, band interpolation and Boltzmann transport, 7 runs (29 atoms): from 4 s (8 bands, 16 irreducible k-points) to 76 s (9 bands, 2,024 irreducible k-points) on 4 vCPUs (AMD EPYC), summing to 2.0 min.", "Together these used 15 vCPU-hours."]}}